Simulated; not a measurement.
{"formula": "Pd2Si", "space_group": "P-62m", "property": "sound speeds, the Debye temperature, and rough estimates of the thermal conductivity", "method": {"name": "Christoffel's equation for sound, starting from the crystal as relaxed in r²SCAN+D3", "program": "dft", "run_in": "r²SCAN+D3", "by_quantity": ["Debye temperature, longitudinal speed of sound, transverse speed of sound: r²SCAN+D3, from the elastic constants"], "in_general": "The elastic constants, from strained cells in the ground state's own method, give the speeds and the Debye temperature. Cahill's model gives the conductivity of a glass, and Slack's formula a rough one for the crystal, with no scattering calculated and the anharmonicity guessed from Poisson's ratio. In our test on 51 measured crystals, with r²SCAN's elastic constants, Slack's was typically off by a factor of 2.6, either way. The ground state's own program gives the stresses. Our own scripts fit the elastic constants to them, and apply the published formulas."}, "values": {"longitudinal_sound_speed_of_a_polycrystal_in_km/s": 5.4, "shear_sound_speed_of_a_polycrystal_in_km/s": 2.47, "Debye_mean_of_the_sound_speeds_in_km/s": 2.7, "highest_sound_speed_in_any_direction_in_km/s": 5.82, "lowest_sound_speed_in_any_direction_in_km/s": 1.79, "acoustic_impedance_of_a_polycrystal_in_MRayl": 52.0, "Debye_temperature_from_the_elastic_constants_in_K": 335, "least_lattice_thermal_conductivity_at_300_K_by_Cahill's_model_in_W/(m_K)": 0.88, "lattice_thermal_conductivity_at_300_K_by_Slack's_formula_in_W/(m_K)": null}, "structure": {"cell": {"a": 6.446, "c": 3.468}, "sites": [["Pd", "3f", 0.3938, 0, 0], ["Pd", "3g", 0.7352, 0, 0.5], ["Si", "1a", 0, 0, 0], ["Si", "2d", "1/3", "2/3", 0.5]], "relaxed_in": "r²SCAN+D3", "starting_structure": "a measured one from the Crystallography Open Database"}, "notes_on_the_results": {"notes": ["Sound, from the elastic constants by the DFT code's r²SCAN+D3: in a polycrystal 5.40 km/s lengthwise and 2.47 in shear, from a bulk modulus of 203 GPa, a shear modulus of 58.5 GPa and a density of 9.62 g/cm³. Its acoustic impedance is 52.0 MRayl.", "The three waves' speeds in km/s are 5.31, 3.41 and 2.11 along a; 4.73, 3.41 and 3.41 along c. Over all directions they range from 1.79 to 5.82.", "Debye temperature: 335 K, from a mean speed of 2.70 km/s, which is over the single crystal's directions and weights the slowest waves most.", "Cahill's model gives 0.88 W/(m K) at 300 K for the conductivity that its lattice would have as a glass, which is roughly the least that it could have.", "In r²SCAN+D3 it is a metal, whose electrons carry and scatter heat, so Slack's estimate is left out."]}, "run_times": {"this_calculation": ["r²SCAN+D3 relaxation in a fixed cell for the elastic constants, 4 runs (9 atoms, 2,420 k-points): from 54 s (4 steps) to 5.4 min (5 steps) on 16 vCPUs, summing to 10 min."]}}